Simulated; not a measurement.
{"material": "amorphous SiO₂/largely crystalline HfO₂ with an oxide layer of Gd, at 3.6×10¹⁴ cations/cm²", "family": "thinner and thicker dipole layers between amorphous silica and largely crystalline hafnia", "design": {"dopant": "Gd", "codopant": null, "share": 50, "cations": 4}, "added_cations_1e14_per_cm2": {"Gd": 3.63}, "method": "Learned potentials made this structure. NEP89 quenched the two films, and PET-MAD relaxed them, and then, with every mass set to 25 u, melted the middle of the stack at 5000 K, held it at 3200 K for 4.5 ps, cooled it to 1400 K in 9 ps and then to 100 K, and relaxed it. r²SCAN in VASP at 420 eV (PAW, Γ point, dipole correction) then relaxed it for up to 12 steps, towards 0.12 eV/Å. Atoms tagged 0 stayed where the potentials put them, and those tagged 2 moved as one body. A threshold shift is the vacuum step of a blank, which is the same stack with a layer of HfO₂, less this stack's. The learned potential is poor for open 4f shells, so it melted Y in place of Gd, and only the DFT relaxation tells the two apart. There Gd is trivalent, with its 4f electrons held in the core, so their levels are left out of the gap. Our DFT code has no PAW file of Eu, Gd or Yb with 4f in the core, so VASP calculated these cells. The undoped ones are our DFT code's. The blank's layer has as many cations as this one. What HSE06 adds to the blank is taken from a blank with eight. No cell was tested for whether bonds still join the silica to the hafnia.", "check_against_measurements": "At this dose the method failed its check. With La, Al and Y, mean shifts from the blank were 0.165 V off, where predicting no shift gives 0.166, though the three came out in the measured order. From the stack with no layer, which wasn't the check's zero, they were 0.05 V off. The measured values were interpolated or scaled from other doses, and the other elements and quantities are unchecked at this one. Measured with Gd alone, in other stacks: about −0.35 V from a cap of unknown dose, though +0.11 V without the gate's silicon overlayer (Caraveo-Frescas et al., Applied Physics Letters, 2012).", "limits": "There is no silicon channel, gate metal or fixed charge, and the layer was put at the interface by hand. The potentials have no explicit long-range electrostatics. PET-MAD's energies favour large dipoles more than r²SCAN's do, so it probably exaggerates differences between layers. The slab's free faces can set its gap. The melt's height is fixed by an assumed volume for each oxide, which the added thickness mostly repeats.", "note": "This is one small glass. Its step scatters from glass to glass by 0.6 to 1.2 V, depending on the layer, so only the mean of many is a prediction. A state's shares are of its weight inside VASP's PAW spheres, and another division would give other shares.", "zero_of_the_shifts": "The blank only adds HfO₂ to HfO₂, which should shift nothing, yet its vacuum step lies 0.21 ± 0.05 V from that of the stack with no layer, for an unknown cause. So the zero of these shifts is unsure by about that much, and those from the blank were mostly more negative than the measured ones.", "threshold_shift_of_all_cells_V": {"mean": -0.266, "standard_error": 0.08, "cells": 127, "mean_from_the_stack_with_no_layer": -0.051}, "r2SCAN": {"vacuum_step_hafnia_less_silica_eV": -1.476, "slab_gap_eV": 4.045, "highest_filled_state_shares": {"O": 0.93, "Si": 0.0, "Hf": 0.04, "Gd": 0.03}, "lowest_empty_state_shares": {"O": 0.14, "Si": 0.0, "Hf": 0.86, "Gd": 0.0}, "threshold_shift_V": 0.079, "largest_force_left_eV_per_angstrom": 0.134, "dopants": {"Gd": {"effective_coordination_number": 5.11, "oxygen_bond_angstrom": 2.275, "share_of_its_oxygens_on_Si": 0.47, "share_of_its_oxygens_on_Hf": 0.71}}, "Si_O_Si_bridges": 44, "oxygens_on_one_Si": 8, "O_O_bonds": 0}, "structure_from_the_learned_potentials": {"cell_angstrom": [10.5, 10.5, 28.0], "elements": "O Si Si Si O O O Si O O O Si Si O Si O Si Si Si O Si O O Si O O O Si Si O O O O O Si O O Si O O Si O O O O Si O O Si O O O O Si O Si O O O Si Si O O Si O O O O O O O O O O O O O O O Hf O O O Hf O O O Hf O O Hf O Hf O O O O Hf O O O Hf O O Hf O O Hf Hf Hf O O O Hf O Hf O O O O O Hf Hf Hf Hf O O O Hf Hf O O Hf O O O Hf Hf Hf O Hf O O O O Gd Gd O O O Gd O O Gd", "tags": "0011110000011011100100011010011000111010011111001101010011111000110111101221211111121212122121112112222112212112212122121212211112221222112122211111111111", "positions_angstrom": [[3.377, 3.662, 5.96], [4.443, 4.417, 6.944], [7.355, 6.797, 8.953], [5.3, 0.628, 13.491], [5.564, 7.648, 12.237], [1.363, 6.054, 12.114], [4.053, 10.207, 8.409], [3.452, 9.07, 7.406], [10.32, 10.194, 5.774], [0.429, 7.787, 7.057], [9.6, 4.135, 7.272], [4.405, 8.768, 11.947], [5.335, 10.42, 9.386], [0.727, 4.237, 5.316], [6.353, 2.301, 10.936], [5.789, 1.442, 9.672], [1.434, 7.6, 11.531], [1.226, 7.245, 8.405], [0.24, 4.218, 8.39], [2.996, 4.32, 13.409], [5.361, 7.169, 6.888], [0.87, 9.965, 8.229], [9.397, 2.346, 5.283], [7.09, 7.452, 11.754], [0.784, 1.47, 9.89], [4.699, 8.564, 6.502], [9.894, 2.064, 12.336], [9.644, 3.925, 5.685], [10.428, 0.563, 8.904], [6.081, 1.393, 12.26], [9.202, 10.427, 9.724], [4.219, 6.012, 6.821], [7.773, 5.666, 7.916], [6.551, 6.678, 5.896], [1.912, 1.934, 10.964], [5.484, 3.659, 10.823], [10.037, 3.845, 9.876], [0.819, 9.331, 6.728], [4.404, 9.834, 13.168], [2.749, 7.837, 8.244], [1.814, 3.294, 6.163], [8.495, 7.962, 8.913], [2.119, 0.718, 11.952], [6.442, 0.254, 14.562], [8.022, 6.86, 12.957], [2.297, 4.716, 12.027], [6.019, 4.172, 6.551], [0.948, 5.666, 8.502], [8.052, 9.315, 9.696], [6.759, 9.826, 8.879], [9.992, 1.498, 7.65], [0.516, 8.46, 12.566], [1.41, 1.772, 5.753], [4.067, 3.745, 10.045], [2.364, 9.515, 6.278], [7.235, 5.285, 6.406], [2.988, 8.07, 11.7], [3.285, 2.338, 10.221], [0.91, 7.704, 9.982], [9.374, 3.252, 11.332], [8.208, 5.334, 13.522], [4.112, 3.984, 8.469], [5.928, 7.349, 8.416], [10.37, 1.303, 6.069], [7.179, 6.386, 10.512], [1.432, 3.382, 11.627], [1.483, 3.366, 7.761], [7.707, 8.875, 11.233], [4.896, 9.62, 10.691], [9.23, 4.476, 12.525], [3.292, 4.972, 10.765], [8.346, 4.826, 5.29], [8.6, 1.866, 19.024], [3.346, 5.357, 20.9], [10.345, 0.106, 20.896], [7.162, 4.231, 17.289], [6.845, 7.884, 20.709], [1.447, 4.345, 15.662], [1.925, 9.096, 18.041], [3.39, 7.845, 18.597], [5.122, 6.568, 19.078], [1.559, 1.336, 19.045], [4.486, 1.854, 14.193], [10.346, 3.883, 22.285], [0.047, 1.82, 16.776], [8.594, 2.589, 22.657], [6.666, 1.537, 16.887], [1.596, 1.219, 21.179], [9.944, 4.5, 17.783], [5.095, 7.841, 22.665], [3.346, 3.881, 22.282], [7.542, 9.35, 17.288], [5.097, 1.218, 21.179], [10.452, 6.961, 16.823], [1.496, 6.726, 19.063], [7.892, 2.763, 10.835], [3.344, 2.63, 20.696], [7.965, 0.176, 15.835], [5.071, 1.352, 19.115], [1.6, 5.029, 22.716], [3.346, 0.103, 20.893], [8.596, 6.475, 21.196], [1.595, 2.589, 22.65], [4.922, 3.8, 18.598], [2.964, 3.025, 14.943], [8.596, 10.286, 22.713], [10.346, 5.359, 20.904], [6.636, 8.143, 18.462], [10.345, 9.138, 22.292], [10.448, 2.644, 18.542], [1.378, 1.859, 14.447], [5.096, 2.588, 22.651], [10.338, 2.634, 20.698], [5.169, 5.3, 17.336], [5.096, 5.028, 22.715], [10.498, 8.19, 18.502], [10.337, 7.886, 20.71], [8.593, 7.842, 22.671], [4.563, 4.025, 15.91], [6.844, 2.632, 20.697], [1.235, 9.597, 15.15], [8.595, 1.222, 21.182], [6.688, 2.522, 18.53], [5.098, 6.47, 21.193], [6.847, 3.881, 22.284], [6.677, 6.715, 16.954], [4.889, 9.029, 18.274], [10.095, 9.824, 17.554], [1.317, 0.211, 16.772], [3.346, 9.137, 22.288], [6.848, 5.357, 20.901], [1.597, 10.284, 22.71], [8.536, 5.762, 17.067], [5.095, 10.284, 22.711], [1.593, 7.842, 22.663], [8.598, 5.03, 22.717], [3.371, 2.377, 18.557], [1.429, 5.377, 17.342], [6.846, 9.136, 22.291], [1.87, 3.842, 18.496], [1.596, 6.472, 21.193], [6.847, 0.104, 20.896], [3.344, 7.882, 20.708], [8.643, 6.977, 18.811], [6.909, 4.518, 13.858], [0.494, 0.236, 13.189], [10.321, 7.96, 14.641], [2.936, 1.655, 16.737], [9.06, 5.589, 14.959], [8.471, 2.062, 15.058], [10.19, 3.166, 14.604], [3.313, 6.31, 17.174], [9.122, 9.642, 14.557], [6.374, 2.856, 15.099]]}, "structure_after_r2SCAN": {"cell_angstrom": [10.5, 10.5, 28.0], "elements": "O Si Si Si O O O Si O O O Si Si O Si O Si Si Si O Si O O Si O O O Si Si O O O O O Si O O Si O O Si O O O O Si O O Si O O O O Si O Si O O O Si Si O O Si O O O O O O O O O O O O O O O Hf O O O Hf O O O Hf O O Hf O Hf O O O O Hf O O O Hf O O Hf O O Hf Hf Hf O O O Hf O Hf O O O O O Hf Hf Hf Hf O O O Hf Hf O O Hf O O O Hf Hf Hf O Hf O O O O Gd Gd O O O Gd O O Gd", "tags": "0011110000011011100100011010011000111010011111001101010011111000110111101221211111121212122121112112222112212112212122121212211112221222112122211111111111", "positions_angstrom": [[3.377, 3.662, 5.96], [4.443, 4.417, 6.944], [7.363, 6.809, 8.938], [5.198, 0.644, 13.45], [5.515, 7.657, 12.193], [1.305, 6.103, 12.084], [4.053, 10.207, 8.409], [3.452, 9.07, 7.406], [10.32, 10.194, 5.774], [0.429, 7.787, 7.057], [9.6, 4.135, 7.272], [4.36, 8.781, 11.897], [5.328, 10.45, 9.366], [0.727, 4.237, 5.316], [6.29, 2.351, 10.919], [5.744, 1.476, 9.666], [1.385, 7.634, 11.479], [1.226, 7.245, 8.405], [0.24, 4.218, 8.39], [3.001, 4.38, 13.315], [5.361, 7.169, 6.888], [0.87, 9.965, 8.229], [9.397, 2.346, 5.283], [7.044, 7.518, 11.707], [0.763, 1.482, 9.895], [4.699, 8.564, 6.502], [9.821, 2.166, 12.274], [9.644, 3.925, 5.685], [10.428, 0.563, 8.904], [6.015, 1.472, 12.265], [9.198, 10.438, 9.722], [4.219, 6.012, 6.821], [7.773, 5.666, 7.916], [6.551, 6.678, 5.896], [1.89, 1.985, 10.952], [5.427, 3.714, 10.837], [10.003, 3.869, 9.844], [0.819, 9.331, 6.728], [4.336, 9.828, 13.128], [2.749, 7.837, 8.244], [1.814, 3.294, 6.163], [8.479, 7.996, 8.876], [2.121, 0.78, 11.945], [6.345, 0.297, 14.511], [8.014, 6.99, 12.916], [2.253, 4.779, 11.969], [6.019, 4.172, 6.551], [0.948, 5.666, 8.502], [8.027, 9.353, 9.646], [6.75, 9.884, 8.82], [9.992, 1.498, 7.65], [0.437, 8.517, 12.45], [1.41, 1.772, 5.753], [4.027, 3.801, 10.037], [2.364, 9.515, 6.278], [7.235, 5.285, 6.406], [2.94, 8.1, 11.625], [3.255, 2.392, 10.208], [0.859, 7.729, 9.942], [9.289, 3.324, 11.261], [8.109, 5.424, 13.405], [4.112, 3.984, 8.469], [5.928, 7.349, 8.416], [10.37, 1.303, 6.069], [7.192, 6.418, 10.503], [1.393, 3.438, 11.589], [1.483, 3.366, 7.761], [7.64, 8.936, 11.175], [4.909, 9.639, 10.671], [9.131, 4.58, 12.409], [3.226, 5.046, 10.692], [8.346, 4.826, 5.29], [8.392, 2.019, 18.813], [3.123, 5.542, 20.654], [10.122, 0.292, 20.65], [6.957, 4.384, 17.134], [6.622, 8.07, 20.463], [1.344, 4.432, 15.51], [1.696, 9.246, 17.842], [3.171, 7.984, 18.354], [4.89, 6.72, 18.852], [1.344, 1.493, 18.824], [4.319, 1.852, 14.1], [10.123, 4.068, 22.039], [-0.156, 1.938, 16.581], [8.371, 2.775, 22.411], [6.547, 1.669, 16.72], [1.372, 1.405, 20.933], [9.743, 4.617, 17.57], [4.871, 8.027, 22.419], [3.123, 4.067, 22.036], [7.378, 9.501, 17.191], [4.874, 1.404, 20.933], [10.244, 7.079, 16.649], [1.276, 6.886, 18.836], [7.822, 2.808, 10.777], [3.121, 2.816, 20.45], [7.903, 0.314, 15.757], [4.856, 1.529, 18.887], [1.376, 5.215, 22.47], [3.122, 0.289, 20.647], [8.372, 6.66, 20.95], [1.372, 2.774, 22.404], [4.695, 3.971, 18.385], [2.848, 3.074, 14.823], [8.373, 10.471, 22.467], [10.123, 5.544, 20.658], [6.404, 8.268, 18.239], [10.121, 9.324, 22.046], [10.243, 2.784, 18.327], [1.262, 1.897, 14.373], [4.872, 2.774, 22.405], [10.115, 2.82, 20.452], [4.964, 5.446, 17.114], [4.873, 5.214, 22.469], [10.286, 8.35, 18.274], [10.113, 8.071, 20.464], [8.37, 8.028, 22.425], [4.41, 4.111, 15.745], [6.621, 2.818, 20.451], [1.083, 9.669, 15.001], [8.372, 1.408, 20.936], [6.477, 2.688, 18.319], [4.874, 6.656, 20.947], [6.624, 4.067, 22.038], [6.486, 6.847, 16.74], [4.665, 9.137, 17.975], [9.888, 9.96, 17.26], [1.151, 0.352, 16.561], [3.122, 9.323, 22.042], [6.624, 5.543, 20.655], [1.374, 10.47, 22.464], [8.329, 5.88, 16.91], [4.871, 10.47, 22.465], [1.37, 8.028, 22.417], [8.374, 5.216, 22.471], [3.167, 2.562, 18.362], [1.216, 5.507, 17.144], [6.622, 9.322, 22.045], [1.647, 3.99, 18.299], [1.372, 6.657, 20.947], [6.623, 0.29, 20.65], [3.12, 8.068, 20.462], [8.432, 7.1, 18.622], [6.762, 4.671, 13.659], [0.376, 0.289, 13.06], [10.102, 8.031, 14.475], [2.768, 1.771, 16.582], [8.923, 5.621, 14.856], [8.32, 2.169, 14.901], [10.074, 3.266, 14.47], [3.096, 6.432, 16.965], [8.961, 9.773, 14.414], [6.232, 2.942, 14.871]]}, "run_times": ["melt and quench of 2 cells with the learned potential PET-MAD, 64 runs (154 atoms): 1,945 to 4,539 s each on 4 vCPUs (AMD EPYC, Intel Xeon).", "r²SCAN relaxation in VASP, 128 runs (154 atoms): 628 to 22,147 s each on 16 vCPUs (AMD EPYC, Intel Xeon).", "HSE06 single point in VASP, 4 runs (154 atoms): 990 to 1,889 s each on 16 vCPUs (AMD EPYC)."]}